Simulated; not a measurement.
{"formula": "Y2RuRh", "space_group": "P4/mmm", "property": "electric field gradients and quadrupole couplings", "method": {"name": "r²SCAN", "program": "dft", "known_error": "In our tests on 74 crystals, 83 quadrupole couplings of various elements lay typically 10% from the measured ones, and within 25% four times in five, though small ones can be far off."}, "notes": ["The gradients are for atoms at rest. Vzz is the tensor's principal value of largest size. A coupling is the size of eQVzz/h, for the isotope's tabulated quadrupole moment Q (Stone, IAEA, INDC(NDS)-0833, 2021)."], "caution": "Some of these results are doubtful; see the notes after them.", "structure": {"cell": {"a": 4.804, "c": 3.411}, "sites": [["Y", "2e", 0, 0.5, 0.5], ["Ru", "1a", 0, 0, 0], ["Rh", "1c", 0.5, 0.5, 0]], "relaxed_in": "r²SCAN", "starting_structure": "a calculated one from the Open Quantum Materials Database"}, "values": {"sites": {"Y": {"Vzz_1e21_V_per_m2": 0.7, "asymmetry": 0.17}, "Ru": {"Vzz_1e21_V_per_m2": -2.04, "asymmetry": 0.0, "Vzz_axis": "along c", "isotope": "101Ru", "quadrupole_coupling_size_MHz": 22.6, "highest_NQR_line_MHz": 6.79}, "Rh": {"Vzz_1e21_V_per_m2": 2.97, "asymmetry": 0.0}}}, "ground_state": {"method": "r²SCAN", "program": "dft", "energy_above_hull_meV_per_atom": 6, "magnetic_order": "none"}, "notes_on_the_results": {"notes": ["By Löwdin's projections, Ru's d orbitals hold 7.59 electrons, and dxy + dx²−y² − (dxz + dyz)/2 − dz² is 0.00, with z along the axis of Vzz. These counts move charge from anions to cations, so they compare only between sites with like neighbours, and to about 0.03 electron. A positive imbalance makes Vzz more positive, but uneven p orbitals, which aren't counted, often outweigh it.", "At Y and Rh, a coarser mesh of k-points may change the gradient by up to a quarter, or by 0.04 × 10²¹ V/m² where it is small."]}, "run_times": {"this_property": ["r²SCAN single point with electric field gradients (4 atoms, 12,716 k-points): 18 s on 16 vCPUs (AMD EPYC).", "r²SCAN single point with electric field gradients (4 atoms, 4,896 k-points): 35 s on 4 vCPUs (Intel Xeon).", "r²SCAN single point (4 atoms, 2,548 k-points): 29 s on 4 vCPUs (Intel Xeon).", "Together these used 9.1 vCPU-minutes."]}}